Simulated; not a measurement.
{"what": "the O 1s, Si 2p and In 3d XPS lines at a defect", "defect": "a vacancy of O", "passivant": "H", "place": "1.8 Å into the amorphous SiO₂ from interface 2, amorphous InGaZnO₄ over amorphous SiO₂", "stack": "amorphous SiO₂ on amorphous InGaZnO₄ (model 2)", "series": ["XPS lines: the passivants of one O vacancy (at O100, a vacancy of O) in a stack of amorphous SiO₂ on amorphous InGaZnO₄ (model 2), by the passivant", "XPS lines: H at the O vacancy of amorphous SiO₂ in a stack of amorphous SiO₂ on amorphous InGaZnO₄ (model 2), by its depth at interface 2, amorphous InGaZnO₄ over amorphous SiO₂"], "model": "The clean cell has 245 atoms and is 11.0 × 11.0 Å in the plane. It repeats 14 Å of amorphous InGaZnO₄ and 13 Å of amorphous SiO₂, with no vacuum. The periodic stack has 14 Å of amorphous InGaZnO₄ and 13 Å of amorphous SiO₂, with two abrupt interfaces and no hydrogen. Both glasses were melted and quenched together, with walls to keep their cations from mixing, on the learned potential NEP89, and then annealed on the learned potential PET-MAD, while a restraint kept the layers from polarising along the normal. This one was chosen from 8 that r²SCAN relaxed, by their energies, gaps, built-in fields and odd coordinations. r²SCAN aged it by keeping whichever of 280 local disturbances lowered it, and relaxed its atoms and its period at a fixed area. It is one model of many possible local structures.", "method": "XPS binding energies by ΔSCF in VASP 6.6.1, with plane waves to 420 eV and PAW potentials, in the screened hybrid HSE06, the meta-GGA r²SCAN and the GGA PBEsol, each self-consistent. A binding energy is the total energy with one core electron taken from one atom, less the ground state's, with the atoms held. The valence electrons relax about the hole. The hole is spherical and has no spin, and the other core electrons are frozen, so there are no multiplets, spin–orbit splittings, satellites or widths. The structures were relaxed beforehand in our DFT code's HSE06. The runs have the one k-point (¼, ¼, ¼). The electron leaves the cell, and the hole's periodic images are removed by this study's own solution of Komsa and Pasquarello's model, with the layers' calculated optical permittivities. That leaves a lone hole at its nearest interface, with the thick layer on each side going on for ever, and with any layer of under 8.5 Å between them as it is. No layer has free carriers. The defect has the lowest form that a search found near its site, from starts that were built by rule or proposed by learned potentials. It's named as it was built, and its bonds show what it became. Only a few of the added and near atoms have a hole. Most near ones were picked for a bond to an added atom or for the largest change of their potential in our DFT code, so they aren't typical. Each charge has the spin that a search for lower electronic states found in our DFT code, and keeps it with the hole. Of the charges that stayed at the defect, those given are up to three that HSE06 has lowest as the Fermi level crosses the upper half of the gap of amorphous InGaZnO₄, with the one at its top, and the neutral one of a bare O vacancy. None under −4 was tried, and those over +4 only for some impurities and added protons. The defect's own images are removed by that model too, with static permittivities, and its cell is lined up with the clean stack at the far atoms. The PAW files are Ga_d, H, In_d, O, Si_GW and Zn. VASP's warning from BRMIX comes once, as a charged cell's run starts from neutral atoms' densities, and is harmless there. Where mixing didn't settle, a run went on by direct minimisation, and any error from FEXCP is that first try's.", "known_errors": "Against measurements, this study's HSE06 values (r²SCAN's at metals) were off on average by 0.32 eV (28.4%) in 55 shifts of atoms at interfaces or defects (with the right sign in 50 of the 51 of 0.3 eV or more), 0.33 eV (12.1%) in 16 shifts between layers (with the right sign in 16 of the 16 of 0.3 eV or more) and 0.42 eV (42% of a typical shift of 1 eV) in 38 lines counted from another element's or from a metal's Fermi level. Our marks are 25% with nine right signs in ten for each of the first two groups, and 0.5 eV for the third. By those, the first misses. Without GeO₂'s values, whose miss led us to change Ge's PAW file, the first group was 0.29 eV (26.6%) off, and the first misses. 49 more measured values have no calculated one. A measured peak's assignment to a bonding is itself often inferred, and some were measured on another shell, as Ga's and Ge's 3d. Of the shifts in the first two groups, O's 12 were 0.50 eV (32.1%) off; Si's 36 were 0.20 eV (10.8%) off; In's 2 were 0.20 eV (41%) off, too small. As a test of the frozen core, HSE06's shifts between gas molecules were set against all-electron ΔSCF in PySCF: O 1s was, on average over 15 shifts, 0.02 eV (1%) off; Si 2p was, on average over 5 shifts, 0.26 eV (12%) too large; In 3d was, in one shift, within 0.01 eV (1%). In r²SCAN, a cell of twice the area moved six shifts in three clean stacks by up to 0.04 eV (4% of a shift of 1 eV), and a 4 × 4 mesh of k-points by up to 0.01. A shift between two layers includes this model's interface dipole. Its error can only be judged from the band offsets, which have the functional's own error too. In our DFT code's HSE06 its barrier for holes from amorphous InGaZnO₄ into amorphous SiO₂, as a mean over its interfaces, is 0.48 eV (30%) under one laboratory's measurement. Over this study's defects the size checks average 0.02, 0.03 and 0.07 eV at charges 0, ±1 and ±2 (about 9, 3 and 6% of the initial-state changes), though far-reaching forms have none. At ±3 and ±4, where few have one, the correction for the defect's images averages 0.4 eV (25%). No higher charge has one, so those are the least sure. ", "notes": ["With the defect in charge +3, the passivant has left the vacancy's neighbours, and bonds only to O101; Si162 lies 1.5 Å from its own site in the clean stack; H246 lies 2.6 Å from the site of O100, on which it was put; 7 bonds beyond the defect's own atoms have formed or broken, so the changes include a rearrangement of the stack.", "With the defect in charge +1, H246 lies 1.6 Å from the site of O100, on which it was put.", "A hole and its periodic images can pull an empty level under the filled ones, and the lowest state then has electrons in that level, which sudden photoemission need not put there. Where that happened or was likely, or the run didn't settle, the value is instead that of the state which direct minimisation reaches from the ground state's orbitals, with no empty bands, of which VASP warns. That is so in r²SCAN and PBEsol for In31 in charge +3.", "No value is given where the far atoms' levels don't move as a lone hole would move them, so that its images can't be removed. That is so in PBEsol for In31 in charge +1."], "conventions": "A shift is positive where the binding energy is higher, and counts from a layer's mean line in the clean stack: O 1s and In 3d from that of the amorphous InGaZnO₄ and Si 2p from that of the amorphous SiO₂. A mean line is that of the layer's regular inner atoms, with their mean initial state and the mean screening of up to three of them. A shift's initial-state part is that of the core's Kohn–Sham level in the ground state, and its final-state part is the rest, which comes from how the hole is screened. Each binding energy is calculated as a difference from the same line in a gas, and put on an absolute scale by the measured O 1s at 539.9 eV in H₂O (as given in Huang, J. Chem. Theory Comput., 20, 7990, 2024) and Si 2p at 107.3 eV in SiH₄ (as given in Ozaki, arXiv:1607.05544, 2016). A shift uses no measured value. The valence edge of amorphous InGaZnO₄ is its bulk's, at the layer's middle in the clean stack, in each functional's own bands, and a crystal's includes spin–orbit coupling. Its distance from this cell's last filled level is our DFT code's, with r²SCAN's for PBEsol. A measurement from the Fermi level is higher by that level's height over the edge. An IAO charge is an atom's charge in our DFT code's intrinsic atomic orbitals, in HSE06, without the hole. Atoms keep their numbers in the clean stack. A depth counts from the plane that divides two layers, which an interface's own atoms can lie on either side of. Interface 1 is amorphous InGaZnO₄ under amorphous SiO₂. Interface 2 is amorphous InGaZnO₄ over amorphous SiO₂. Added atoms follow the last. A change is an atom's binding energy with the defect, less its own in the clean stack. Places in Å count from the defect's centre, with z across the layers. In the model of the images the defect is three Gaussian charges of either sign, at that centre and 4 Å above and below it, which add up to its own and are fitted to the far atoms' levels.", "mean_lines_of_the_clean_stack": [{"line": "In 3d", "layer": "amorphous InGaZnO₄", "inner_atoms": 8, "of_which_a_hole_counts_in_the_mean": 3, "shift_eV": "the zero", "In 3d binding energy from the valence edge of amorphous InGaZnO₄, less that of gaseous InCl₃ from the vacuum, eV": {"HSE06": -10.94, "r²SCAN": -10.19, "PBEsol": -9.98}, "standard_deviation_of_their_initial_state_shifts_in_PBEsol_eV": 0.25, "slope_of_the_layer's_initial_state_shifts_along_z_in_PBEsol_eV_per_nm": -0.07, "part of the line that is screening by the other layers, in the continuum model, eV": 0.05}, {"line": "O 1s", "layer": "amorphous InGaZnO₄", "inner_atoms": 46, "of_which_a_hole_counts_in_the_mean": 3, "shift_eV": "the zero", "O 1s binding energy from the valence edge of amorphous InGaZnO₄, eV": {"HSE06": 527.93, "r²SCAN": 528.75, "PBEsol": 529.07}, "standard_deviation_of_their_initial_state_shifts_in_PBEsol_eV": 0.33, "slope_of_the_layer's_initial_state_shifts_along_z_in_PBEsol_eV_per_nm": -0.07, "part of the line that is screening by the other layers, in the continuum model, eV": 0.04}, {"line": "Si 2p", "layer": "amorphous SiO₂", "inner_atoms": 18, "of_which_a_hole_counts_in_the_mean": 3, "shift_eV": "the zero", "Si 2p binding energy from the valence edge of amorphous InGaZnO₄, eV": {"HSE06": 100.71, "r²SCAN": 101.47, "PBEsol": 101.47}, "standard_deviation_of_their_initial_state_shifts_in_PBEsol_eV": 0.28, "slope_of_the_layer's_initial_state_shifts_along_z_in_PBEsol_eV_per_nm": -0.48, "part of the line that is screening by the other layers, in the continuum model, eV": -0.09}, {"line": "O 1s", "layer": "amorphous SiO₂", "inner_atoms": 34, "of_which_a_hole_counts_in_the_mean": 3, "shift_eV": {"HSE06": 1.82, "r²SCAN": 1.83, "PBEsol": 1.73}, "O 1s binding energy from the valence edge of amorphous InGaZnO₄, eV": {"HSE06": 529.75, "r²SCAN": 530.58, "PBEsol": 530.8}, "standard_deviation_of_their_initial_state_shifts_in_PBEsol_eV": 0.21, "slope_of_the_layer's_initial_state_shifts_along_z_in_PBEsol_eV_per_nm": -0.48, "part of the line that is screening by the other layers, in the continuum model, eV": -0.09}], "the_same_atoms_in_the_clean_stack": [{"atom": "O101", "place": "0.5 Å into the amorphous InGaZnO₄ from interface 2", "bonds_angstrom": {"Si161": 1.614, "In31": 2.166, "In39": 2.222}, "bond_angles_degrees": [103, 123, 134], "iao_charge": -0.89, "O 1s shift, eV": {"HSE06": 0.87, "r²SCAN": 0.85, "PBEsol": 0.76}, "parts_of_PBEsol's_shift_eV": {"initial_state": -0.02, "final_state": 0.78}}, {"atom": "Si162", "place": "3.2 Å into the amorphous SiO₂ from interface 2", "bonds_angstrom": {"O100": 1.587, "O114": 1.612, "O196": 1.626, "O216": 1.627}, "iao_charge": 1.8, "Si 2p shift, eV": {"HSE06": -1.11, "r²SCAN": -1.1, "PBEsol": -1.06}, "parts_of_PBEsol's_shift_eV": {"initial_state": -0.89, "final_state": -0.17}}, {"atom": "In31", "place": "0.1 Å into the amorphous InGaZnO₄ from interface 2", "bonds_angstrom": {"O100": 2.049, "O217": 2.118, "O124": 2.153, "O68": 2.158, "O101": 2.166}, "iao_charge": 1.27, "In 3d shift, eV": {"HSE06": 0.18, "r²SCAN": 0.17, "PBEsol": 0.16}, "parts_of_PBEsol's_shift_eV": {"initial_state": -0.11, "final_state": 0.27}}], "with_the_defect": [{"charge": "+3", "net_spin_moment_mu_B": 0, "Fermi levels at which our DFT code's HSE06 has it lowest of the charges that stayed at the defect, in eV over the valence edge of amorphous InGaZnO₄ where that layer comes nearest, in a gap of 2.62 eV": [0.0, 1.87], "place": "0.4 Å into the amorphous InGaZnO₄ from interface 2", "new_bonds_angstrom": {"In31–O198": 2.25, "In31–O227": 2.09, "Zn59–O131": 2.25, "O101–H246": 0.98, "Si162–O213": 1.8}, "broken_bonds_angstrom": {"In31–O101": 2.97, "In39–O101": 2.54, "Zn59–O109": 2.57}, "atoms_with_a_hole": [{"atom": "O101", "which": "bonded to the added H", "place": "0.5 Å into the amorphous InGaZnO₄ from interface 2", "bonds_angstrom": {"H246": 0.978, "Si161": 1.658}, "bond_angles_degrees": [114], "iao_charge": -0.8, "O 1s shift, eV": {"HSE06": 3.96, "r²SCAN": 3.88, "PBEsol": 3.56}, "parts_of_PBEsol's_shift_eV": {"initial_state": 2.13, "final_state": 1.43}, "change_eV": {"HSE06": 3.1, "r²SCAN": 3.04, "PBEsol": 2.81}, "parts_of_PBEsol's_change_eV": {"initial_state": 2.15, "final_state": 0.66}}, {"atom": "Si162", "which": "5.6 Å from the defect's centre", "place": "4.5 Å into the amorphous SiO₂ from interface 2", "bonds_angstrom": {"O196": 1.576, "O114": 1.584, "O216": 1.592, "O213": 1.798}, "iao_charge": 1.85, "Si 2p shift, eV": {"HSE06": 2.3, "r²SCAN": 2.24, "PBEsol": 2.11}, "parts_of_PBEsol's_shift_eV": {"initial_state": 2.31, "final_state": -0.2}, "change_eV": {"HSE06": 3.41, "r²SCAN": 3.33, "PBEsol": 3.18}, "parts_of_PBEsol's_change_eV": {"initial_state": 3.2, "final_state": -0.02}}, {"atom": "In31", "which": "2.7 Å from the defect's centre", "place": "0.3 Å into the amorphous InGaZnO₄ from interface 2", "bonds_angstrom": {"O68": 2.06, "O124": 2.071, "O227": 2.09, "O217": 2.173, "O198": 2.247}, "iao_charge": 1.25, "In 3d shift, eV": {"HSE06": 1.81, "r²SCAN": 1.76, "PBEsol": 1.65}, "parts_of_PBEsol's_shift_eV": {"initial_state": 1.56, "final_state": 0.09}, "change_eV": {"HSE06": 1.63, "r²SCAN": 1.59, "PBEsol": 1.49}, "parts_of_PBEsol's_change_eV": {"initial_state": 1.67, "final_state": -0.18}}], "near_atoms_angstrom": {"H246": [0.0, 0.0, 0.0], "O101": [0.44, -0.88, 0.02], "O217": [0.19, 1.79, 0.22], "Si161": [-0.39, -2.05, -0.81], "O223": [-1.96, -1.68, -0.55], "In31": [2.31, 1.42, -0.11], "In21": [-0.83, 1.87, 2.21], "In39": [1.34, -1.41, 2.33], "O68": [2.56, 0.5, 1.71], "O201": [-0.2, -2.06, -2.4], "O74": [-2.54, 1.46, 1.25], "Si141": [0.07, 3.14, -0.68], "O231": [0.21, 0.26, 3.21], "O137": [0.27, -3.44, -0.27], "O124": [3.33, 0.12, -1.35], "O198": [1.46, 2.92, -1.56], "O240": [-1.13, 3.2, -1.71], "Si162": [2.3, 1.44, -4.9]}, "PBEsol's initial-state changes of the near atoms' lines, with no hole, eV": {"O101 1s": 2.15, "O217 1s": 1.52, "Si161 2p": 1.28, "O223 1s": 1.05, "In31 3d": 1.67, "In21 3d": 0.89, "In39 3d": 0.9, "O68 1s": 0.96, "O201 1s": 1.21, "O74 1s": 0.8, "Si141 2p": 1.51, "O231 1s": 0.82, "O137 1s": 1.06, "O124 1s": 1.5, "O198 1s": 2.12, "O240 1s": 1.24}}, {"charge": "+1", "net_spin_moment_mu_B": 0, "Fermi levels at which our DFT code's HSE06 has it lowest of the charges that stayed at the defect, in eV over the valence edge of amorphous InGaZnO₄ where that layer comes nearest, in a gap of 2.62 eV": [1.87, 2.62], "place": "2.8 Å into the amorphous SiO₂ from interface 2", "new_bonds_angstrom": {"In31–O227": 2.29, "Si162–H246": 1.47}, "atoms_with_a_hole": [{"atom": "O101", "which": "4.1 Å from the defect's centre", "place": "0.5 Å into the amorphous InGaZnO₄ from interface 2", "bonds_angstrom": {"Si161": 1.617, "In31": 2.248, "In39": 2.322}, "bond_angles_degrees": [98, 116, 146], "iao_charge": -0.9, "O 1s shift, eV": {"HSE06": 1.12, "r²SCAN": 1.09, "PBEsol": 0.97}, "parts_of_PBEsol's_shift_eV": {"initial_state": 0.33, "final_state": 0.64}, "change_eV": {"HSE06": 0.25, "r²SCAN": 0.24, "PBEsol": 0.22}, "parts_of_PBEsol's_change_eV": {"initial_state": 0.35, "final_state": -0.13}}, {"atom": "Si162", "which": "bonded to the added H", "place": "3.4 Å into the amorphous SiO₂ from interface 2", "bonds_angstrom": {"H246": 1.466, "O114": 1.609, "O196": 1.622, "O216": 1.637}, "iao_charge": 1.56, "Si 2p shift, eV": {"HSE06": -0.12, "r²SCAN": -0.14, "PBEsol": -0.15}, "parts_of_PBEsol's_shift_eV": {"initial_state": 0.07, "final_state": -0.22}, "change_eV": {"HSE06": 0.99, "r²SCAN": 0.96, "PBEsol": 0.92}, "parts_of_PBEsol's_change_eV": {"initial_state": 0.95, "final_state": -0.03}}, {"atom": "In31", "which": "3.7 Å from the defect's centre", "place": "0.4 Å into the amorphous InGaZnO₄ from interface 2", "bonds_angstrom": {"O68": 2.087, "O217": 2.096, "O124": 2.112, "O101": 2.248, "O227": 2.285}, "iao_charge": 1.28, "In 3d shift, eV": {"HSE06": 1.06, "r²SCAN": 1.01}, "change_eV": {"HSE06": 0.88, "r²SCAN": 0.84}}], "near_atoms_angstrom": {"H246": [0.0, 0.0, 0.0], "Si162": [1.33, -0.24, -0.56], "O114": [1.15, -1.19, -1.84], "O216": [2.25, -0.95, 0.6], "O196": [2.2, 1.11, -0.8], "O240": [-1.18, 1.74, 1.54], "O198": [1.41, 1.56, 1.65], "Si141": [0.06, 1.8, 2.53], "Si175": [2.21, 2.27, 0.35], "Si150": [-0.06, -1.99, -2.57], "O197": [-1.27, -0.99, -2.92], "O201": [-0.11, -3.39, 0.87], "O217": [0.11, 0.5, 3.51], "O93": [1.17, 3.35, -0.27], "O232": [-0.7, -3.13, -1.63], "In31": [1.97, -0.4, 3.16], "Si166": [-2.72, 2.26, 1.39], "O101": [0.76, -2.28, 3.3]}, "PBEsol's initial-state changes of the near atoms' lines, with no hole, eV": {"Si162 2p": 0.95, "O114 1s": 0.84, "O216 1s": 1.3, "O196 1s": 0.86, "O240 1s": 0.53, "O198 1s": 0.93, "Si141 2p": 0.68, "Si175 2p": 0.8, "Si150 2p": 0.52, "O197 1s": 0.5, "O201 1s": 0.43, "O217 1s": 0.65, "O93 1s": 0.56, "O232 1s": 0.43, "In31 3d": 0.87, "Si166 2p": 0.44}}], "agreement_of_the_functionals_on_the_changes": {"margin": 0.1, "all methods": {"on_each_atom's_sign": {"agree": 6, "disagree": 0}, "on_each_pair's_order": {"agree": 15, "disagree": 0}}, "r²SCAN against HSE06": {"on_each_atom's_sign": {"agree": 6, "disagree": 0}, "on_each_pair's_order": {"agree": 15, "disagree": 0}, "mean_difference": -0.0433, "mean_absolute_difference_as_percent_of_the_mean_size": 2.5, "mean_absolute_difference_in_changes_between_atoms_as_percent_of_their_mean_size": 1.9}, "PBEsol against HSE06": {"on_each_atom's_sign": {"agree": 5, "disagree": 0}, "on_each_pair's_order": {"agree": 10, "disagree": 0}, "mean_difference": -0.152, "mean_absolute_difference_as_percent_of_the_mean_size": 8.1, "mean_absolute_difference_in_changes_between_atoms_as_percent_of_their_mean_size": 8.1}}, "median minutes for one hole on 32 CPUs, with each functional starting from the last one's orbitals": {"PBEsol": 6.2, "r²SCAN": 6.0, "HSE06": 66.6}, "run_times": ["single points of the ground state in VASP, in PBEsol, then r²SCAN, then HSE06, 3 runs (245 atoms): 4,567 to 6,212 s each on 32 vCPUs (AMD EPYC).", "single points with a core hole in VASP, in PBEsol, then r²SCAN, then HSE06, 21 runs (245 atoms): 3,062 to 6,563 s each on 32 vCPUs (AMD EPYC, Intel Xeon).", "single points with a core hole and no empty bands in VASP, from PBEsol's ground state, in PBEsol, then r²SCAN (245 atoms): 755 s on 32 vCPUs (Intel Xeon)."]}